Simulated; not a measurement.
{"formula": "HgGaI", "space_group": "P3m1", "property": "band gap", "method": {"name": "HSE06, without phonons or spin–orbit coupling, but for the values that name the coupling", "program": "dft", "known_error": "In our tests HSE06 closed several narrow gaps, of up to 0.3 eV, and an optical one of 0.75 eV. A zero can also be false where the real crystal has a lower symmetry."}, "notes": ["The calculation keeps the crystal's symmetry, so it could miss a gap that needs orbitals or charges to order, or atoms to pair."], "structure": {"cell": {"a": 4.534, "c": 5.255}, "sites": [["Hg", "1a", 0, 0, 0], ["Ga", "1b", "1/3", "2/3", 0.2361], ["I", "1c", "2/3", "1/3", 0.5573]], "relaxed_in": "r²SCAN+rVV10", "starting_structure": "a calculated one from the Alexandria database"}, "values": {"band_gap_eV": 0.0, "band_gap_with_spin_orbit_eV": 0.0}, "ground_state": {"method": "r²SCAN+rVV10", "program": "dft", "energy_above_hull_meV_per_atom": 92, "band_gap_eV": 0.0, "band_gap_with_spin_orbit_eV": 0.0, "magnetic_order": "none"}, "notes_on_the_results": {"notes": ["The valence and conduction bands overlap, by at least 0.24 eV.", "When HSE06 is made self-consistent with spin–orbit coupling, any gap is still under 0.05 eV."]}, "run_times": {"this_property": ["HSE06 single point with band energies (3 atoms, 144 k-points, bands at 1 k-point): 9 s on 16 vCPUs (AMD EPYC).", "HSE06+SOC single point with band energies (3 atoms, 144 k-points, bands at 1 k-point): 2.7 min on 16 vCPUs (Intel Xeon).", "Together these used 46 vCPU-minutes."]}}